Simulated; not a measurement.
{"formula": "C11H10CdN2O5", "space_group": "P-1", "property": "effective masses", "method": {"name": "r²SCAN+rVV10 without spin–orbit coupling or phonons, as the bare bands' conductivity masses, averaged over each edge's carriers at 300 K", "program": "The DFT code and BoltzTraP2 26.3.1"}, "notes": ["A carrier's mass is the harmonic mean over directions.", "The distance to the next band is the least at one k-point, among the states within 0.1 eV of the edge.", "A density-of-states mass gives the effective density of states at 300 K, and can lie under the conductivity mass where a band isn't parabolic.", "Values are capped at 50 mₑ. A heavier mass is only rough, and the interpolation's noise can make it far too light.", "Coordinates of k are in the reciprocal axes of the conventional cell.", "The remaining notes are on the crystal's structure and ground state.", "The gap in r²SCAN+rVV10 is typically 20 to 30% too narrow, by our tests."], "caution": "Some of these results are doubtful; see the notes after them.", "structure": {"cell": {"a": 8.026, "b": 8.144, "c": 10.204, "alpha": 65.09, "beta": 68.54, "gamma": 78.32}, "sites": [["N", "2i", 0.1017, 0.0602, 0.1484], ["N", "2i", 0.1555, 0.0479, 0.6873], ["H", "2i", 0.0402, 0.1055, 0.8879], ["H", "2i", 0.0285, 0.4872, 0.1871], ["H", "2i", 0.1581, 0.1908, 0.2705], ["H", "2i", 0.1692, 0.9384, 0.5253], ["H", "2i", 0.1714, 0.5513, 0.909], ["H", "2i", 0.1663, 0.5837, 0.3192], ["H", "2i", 0.2106, 0.0933, 0.0507], ["H", "2i", 0.2865, 0.5549, 0.4932], ["H", "2i", 0.2965, 0.5005, 0.6516], ["H", "2i", 0.4267, 0.166, 0.1023], ["Cd", "2i", 0.412, 0.1809, 0.5934], ["C", "2i", 0.0341, 0.0384, 0.819], ["C", "2i", 0.0657, 0.1156, 0.2662], ["C", "2i", 0.095, 0.9515, 0.6325], ["C", "2i", 0.1509, 0.5585, 0.1232], ["C", "2i", 0.2288, 0.5963, 0.9684], ["C", "2i", 0.2287, 0.6131, 0.1985], ["C", "2i", 0.3812, 0.6971, 0.8867], ["C", "2i", 0.3845, 0.7088, 0.1187], ["C", "2i", 0.4572, 0.7535, 0.9623], ["C", "2i", 0.4618, 0.7469, 0.7194], ["C", "2i", 0.4713, 0.7643, 0.1995], ["O", "2i", 0.2514, 0.4585, 0.595], ["O", "2i", 0.3753, 0.1742, 0.8666], ["O", "2i", 0.3843, 0.7465, 0.3369], ["O", "2i", 0.4314, 0.6543, 0.6583], ["O", "2i", 0.4407, 0.1182, 0.3589]], "relaxed_in": "r²SCAN+rVV10", "starting_structure": "a measured one from the Crystallography Open Database"}, "values": {"electron_mass_mₑ": 9.6, "electron_masses_by_direction_mₑ": {"at 15° from b": 5.6, "at 14° from [101]": 12, "at 16° from [10−1]": 21}, "electron_density_of_states_mass_mₑ": 6.7, "effective_density_of_conduction_states_at_300_K_per_cm3": 4.3e+20, "conduction_bottom_at": "zone-boundary point k = (0.5, 0.5, 0.5)", "distance_to_the_next_conduction_band_eV": 0.1, "hole_mass_mₑ": 11, "hole_masses_by_direction_mₑ": {"at 16° from c": 4.7, "at 17° from the normal to the ac plane": 18, "at 11° from the normal to the bc plane": "over 50"}, "hole_density_of_states_mass_mₑ": 9.0, "effective_density_of_valence_states_at_300_K_per_cm3": 6.8e+20, "valence_top_at": "zone-boundary point k = (0.5, 0.5, 0.5)", "distance_to_the_next_valence_band_eV": 0.16}, "ground_state": {"method": "r²SCAN+rVV10", "program": "dft", "energy_above_hull_meV_per_atom": 155, "magnetic_order": "none"}, "notes_on_the_results": {"notes": ["Holes, whose edge lies at the zone-boundary point k = (0.5, 0.5, 0.5): 4.74 mₑ at 16° from c, 18.0 at 17° from the normal to the ac plane and 62 at 11° from the normal to the bc plane, with a harmonic mean of 10.6. Their density-of-states mass, with all bands and valleys, is 9.03 mₑ. At the edge's own wavevector, the next band lies 0.28 eV lower. Among the states within 0.1 eV of the edge, that vertical distance falls to about 0.16 eV.", "The remaining notes are on the crystal's structure and ground state.", "Its volume ends 6% smaller than in the measured structure from which it began. The calculation leaves out thermal and zero-point expansion."], "on_the_method": {"known_error": "We have no test on bands as narrow as its electrons' and holes', whose masses depend strongly on the functional, and whose real carriers often hop as small polarons."}}, "run_times": {"this_property": ["r²SCAN+rVV10 single point with band energies, 4 runs (58 atoms, 18 k-points): from 29 s (bands at 51 k-points) to 63 s (bands at 320 k-points) on 16 vCPUs (AMD EPYC), summing to 3.5 min.", "BoltzTraP2, band interpolation and Boltzmann transport (58 atoms, 4 bands, 298 irreducible k-points): 2 s on 4 vCPUs (AMD EPYC).", "Together these used 55 vCPU-minutes."]}}